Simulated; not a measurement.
{"formula": "Cu2CdGeS4", "space_group": "Pmn2_1", "property": "the gap and the moments in a hybrid functional", "method": {"name": "a hybrid functional, starting from the crystal as relaxed in r²SCAN", "program": "dft", "settings": {"hybrid": "r2SCAN0"}, "run_in": "r²SCAN0", "as_run": ["The DFT code calculated the crystal as relaxed in r²SCAN, with no atom moved, in r²SCAN0, which has 25% exact exchange at every range, with the rest of exchange and correlation from r²SCAN."], "in_general": "Bands and any moments are made self-consistent in the hybrid from the ground state's magnetic order, with atoms held and without spin–orbit coupling. The less a crystal screens, the more exact exchange it needs. In our tests against 125 nonmagnetic solids' measured gaps, HSE06 was mostly nearer where PBE0 gave under 5 eV, which averaged 0.5 too wide. PBE0 was nearer above. Beyond 6.5 eV both fell short. The DFT code gives the levels and the moments, and our own scripts find the band edges among them."}, "notes": ["The DFT code calculated the crystal as relaxed in r²SCAN, with no atom moved, in r²SCAN0, which has 25% exact exchange at every range, with the rest of exchange and correlation from r²SCAN."], "structure": {"cell": {"a": 7.698, "b": 6.536, "c": 6.293}, "sites": [["Cu", "4b", 0.2494, 0.172, 0], ["Cd", "2a", 0, 0.3423, 0.498], ["Ge", "2a", 0, 0.6776, 0.9958], ["S", "2a", 0, 0.3451, 0.9027], ["S", "2a", 0, 0.7047, 0.3523], ["S", "4b", 0.2304, 0.8449, 0.863]], "relaxed_in": "r²SCAN", "starting_structure": "a measured one from the Crystallography Open Database"}, "values": {"band_gap_by_r²SCAN0_in_eV": 2.57}, "notes_on_the_results": {"notes": ["Band gap (r²SCAN0): 2.57 eV, direct, at Γ. r²SCAN's own gap is 0.81 eV, and direct."]}, "run_times": {"this_calculation": ["r²SCAN0 single point (16 atoms, 54 k-points): 45 s on 16 vCPUs (Intel Xeon).", "r²SCAN0 single point with band energies (16 atoms, 54 k-points, bands at 3 k-points): 77 s on 16 vCPUs (Intel Xeon).", "Together these used 33 vCPU-minutes."]}}